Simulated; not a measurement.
{"formula": "Mg2ScSbO6", "space_group": "R3", "property": "Raman spectrum", "method": {"name": "harmonic modes at Γ, from force constants, Born charges and Raman tensors by perturbation theory in r²SCAN, with Placzek's formula for a powder's areas at 532 nm and 300 K, off resonance", "program": "The DFT code, with our own scripts for the modes, their symmetries and their areas", "known_error": "In our tests on 40 insulators, half of 110 measured Raman lines were met within 1.4%, and nine in ten within 7%; the line of largest area was the one that is measured strongest in 8 of 10 crystals (whose spectra we took from memory), and no efficiency was set against a measured one."}, "notes": ["Strongest means of largest area. Widths aren't calculated, and a narrow line may stand taller.", "Only a few kinds of bond are examined in naming a mode's motion, so it may also stretch others.", "Stability away from Γ wasn't calculated.", "The values leave out spin–orbit coupling.", "The remaining notes are on the crystal's structure and ground state.", "The gap in r²SCAN is typically 20 to 30% too narrow, by our tests."], "values": {"lines_allowed_by_symmetry": 18, "strongest_line_cm-1": 721, "strongest_line_percent_of_area": 35, "strongest_line_efficiency_1e-9_per_cm_per_sr": 100, "total_efficiency_1e-9_per_cm_per_sr": 290, "lines": [{"frequency_cm-1": 221, "symmetry": "A", "area_percent_of_strongest": 9, "kinetic_energy_and_motion": "Mg 48%, Sc 29%, Sb 19%"}, {"frequency_cm-1": 263, "symmetry": "E", "area_percent_of_strongest": 8, "kinetic_energy_and_motion": "Sc 38%, Mg 24%, Sb 21%"}, {"frequency_cm-1": 276, "symmetry": "E", "area_percent_of_strongest": 7, "kinetic_energy_and_motion": "O 78%"}, {"frequency_cm-1": 288, "symmetry": "A", "area_percent_of_strongest": 10, "kinetic_energy_and_motion": "O 52%, Sc 28%"}, {"frequency_cm-1": 296, "symmetry": "E", "area_percent_of_strongest": 8, "kinetic_energy_and_motion": "O 77%"}, {"frequency_cm-1": 298, "symmetry": "A", "area_percent_of_strongest": 4, "kinetic_energy_and_motion": "Mg 76%, O 20%; stretches Mg–O"}, {"frequency_cm-1": 330, "symmetry": "E", "area_percent_of_strongest": 4, "kinetic_energy_and_motion": "Mg 54%, O 20%, Sc 19%"}, {"frequency_cm-1": 388, "symmetry": "E", "area_percent_of_strongest": 12, "kinetic_energy_and_motion": "Mg 43%, O 34%"}, {"frequency_cm-1": 388, "symmetry": "A", "area_percent_of_strongest": 5, "kinetic_energy_and_motion": "O 58%, Mg 27%; stretches Mg–O"}, {"frequency_cm-1": 424, "symmetry": "A", "area_percent_of_strongest": 31, "kinetic_energy_and_motion": "O 54%, Sc 18%, Mg 16%"}, {"frequency_cm-1": 429, "symmetry": "E", "area_percent_of_strongest": 9, "kinetic_energy_and_motion": "O 61%, Mg 35%; stretches Mg–O"}, {"frequency_cm-1": 439, "symmetry": "A", "area_percent_of_strongest": 8, "kinetic_energy_and_motion": "O 93%; stretches Mg–O"}, {"frequency_cm-1": 493, "symmetry": "E", "area_percent_of_strongest": 14, "kinetic_energy_and_motion": "O 90%; stretches Mg–O"}, {"frequency_cm-1": 522, "symmetry": "A", "area_percent_of_strongest": 12, "kinetic_energy_and_motion": "O 94%; stretches Mg–O"}, {"frequency_cm-1": 553, "symmetry": "E", "area_percent_of_strongest": 34, "kinetic_energy_and_motion": "O 96%; stretches Sb–O"}, {"frequency_cm-1": 602, "symmetry": "A", "area_percent_of_strongest": 5, "kinetic_energy_and_motion": "O 95%; stretches Sb–O"}, {"frequency_cm-1": 641, "symmetry": "E", "area_percent_of_strongest": 8, "kinetic_energy_and_motion": "O 96%; stretches Sb–O"}, {"frequency_cm-1": 721, "symmetry": "A", "area_percent_of_strongest": 100, "kinetic_energy_and_motion": "O 100%; stretches Sb–O"}], "optical_modes_by_where_symmetry_allows_them": {"Raman and infrared": "9A + 9E"}, "mean_electronic_permittivity": 3.68}, "structure": {"cell": {"a": 5.205, "c": 14.033}, "sites": [["Mg", "3a", 0, 0, 0], ["Mg", "3a", 0, 0, 0.4952], ["Sc", "3a", 0, 0, 0.2098], ["Sb", "3a", 0, 0, 0.7025], ["O", "9b", 0.0339, 0.3464, 0.7706], ["O", "9b", 0.041, 0.6709, 0.275]], "relaxed_in": "r²SCAN", "starting_structure": "a calculated one from the Alexandria database"}, "ground_state": {"method": "r²SCAN", "program": "dft", "energy_above_hull_meV_per_atom": 0, "magnetic_order": "none"}, "notes_on_the_results": {"notes": ["In the vibration at 721 cm⁻¹, with the largest move of an atom taken as 0.1 Å, the first-order changes of length include +0.09 Å for Sb–O (1.97 to 2.02 Å long), −0.05 to +0.01 Å for Mg–O (2.03 to 2.21 Å long, and changing most at 2.05) and −0.09 to −0.07 Å for Sc–O (2.05 to 2.20 Å long, and changing most at 2.05).", "For the three strongest lines, the sites with at least 15% of the kinetic energy are: O2 (52%) and O1 (48%) in the A line at 721 cm⁻¹; O2 (72%) and O1 (25%) in the E line at 553 cm⁻¹; O2 (48%) and Sc (18%) in the A line at 424 cm⁻¹. An element's sites are numbered in the structure's order.", "Polar modes are given at their transverse frequencies, with only the Raman area that is scattered within about 15 cm⁻¹ of those. Their longitudinal and oblique waves scatter at other frequencies, up to 762 cm⁻¹, and are left out of the lines, the total and the shares."]}, "run_times": {"this_property": ["r²SCAN DFPT Γ-point phonons, permittivity and Born charges with their ground state (10 atoms, 98 k-points, further k-points of its own for the field's response): 5 s on one H100 GPU.", "r²SCAN DFPT Raman tensors and χ⁽²⁾ with their ground state (10 atoms, 3×3×3 k-mesh, 4×4×4 k-mesh for the density and further k-points of its own for the field's response): 38 s on 16 vCPUs (AMD EPYC).", "Together these used 10 vCPU-minutes and 5 s of an H100."]}}